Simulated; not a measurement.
{"formula": "KAlP", "space_group": "C2/m", "property": "orbital make-up of the electronic states", "method": {"name": "r²SCAN, with Löwdin's projections of the states", "program": "our DFT code", "known_error": "In our tests on 61 crystals, our DFT code and VASP agreed within 0.05 eV on a centre and 1 point on a share nine times in ten, but another choice of orbitals often changes a share by 10 to 60% of itself, and typically moves a centre by 0.1 eV, or by 0.3 for an early metal's d and 0.7 for a metal's p."}, "notes": ["Our DFT code projects the states on free atoms' orbitals, made orthogonal by Löwdin's method, and our own script averages over energy, so counts and shares are approximate.", "A shell's centre is the mean energy of the middle 80% of its filled states, over all its element's atoms, and its marks are the means around their 10% and 90% points. Its count includes its share of the bonds, so a formally empty shell has one too.", "Energies are from the valence-band top, and states are counted down to −17 eV. A shell may have gaps between its marks, so its centre is a mean and needn't be a level. Weight in a distant band can pull a mark far out, and the centre too.", "The shares of the highest filled and the lowest empty state are means over any states that are degenerate with them. Those within 0.3 eV can differ, since a flatter band nearby can outweigh that state."], "caution": "Some of these results are doubtful; see the notes after them.", "structure": {"cell": {"a": 10.508, "b": 3.911, "c": 8.041, "beta": 119.48}, "sites": [["K", "4i", 0.0685, 0, 0.3628], ["Al", "4i", 0.3511, 0, 0.9562], ["P", "4i", 0.2909, 0, 0.2161]], "relaxed_in": "r²SCAN", "starting_structure": "a calculated one from the Alexandria database"}, "values": {"filled_shells": {"K 3p": {"electrons_per_atom": 6.0, "centre_eV": -15.36, "lower_mark_eV": -15.6, "upper_mark_eV": -15.1}, "Al 3p": {"electrons_per_atom": 1.9, "centre_eV": null, "lower_mark_eV": null, "upper_mark_eV": -1.3}, "P 3p": {"electrons_per_atom": 4.2, "centre_eV": -2.96, "lower_mark_eV": -5.5, "upper_mark_eV": -1.4}}, "shares_within_0.3_eV_of_the_valence_band_top_percent": {"P 3p": 58, "Al 3p": 26, "the rest": 16}, "shares_within_0.3_eV_of_the_conduction_band_bottom_percent": {"Al 3p": 53, "P 3p": 5, "the rest": 42}, "shares_of_the_highest_filled_state_percent": {"P 3p": 63, "Al 3p": 23, "the rest": 13}, "shares_of_the_lowest_empty_state_percent": {"Al 3p": 53, "the rest": 46}}, "ground_state": {"method": "r²SCAN", "program": "our DFT code", "energy_above_hull_meV_per_atom": 38, "magnetic_order": "none"}, "notes_on_the_results": {"notes": ["Part of Al 3p lies far down, among the s bands, which pull its lower mark down to −11.0 eV, and can pull its centre too, which comes out at −4.42 eV, so neither is given as a value.", "The highest energy at which K 3p holds most of the states is −15.11 eV, and the next band begins 2.95 eV above that.", "The rest of the states lies in shells that aren't named, such as most elements' outer s, or in no orbital, as between the atoms. At the conduction-band bottom it is so large that the named shells are a poor description. Most metals' empty p shells aren't projected on, so their neighbours' counts and shares take in part of that weight.", "The remaining notes are on the crystal's structure and ground state.", "At its size, the gap in r²SCAN is typically 20 to 40% too narrow, by our tests, and can be under half the real one."]}, "run_times": {"this_property": ["Our DFT code, r²SCAN single point with density of states (6 atoms, 9×9×9 k-mesh, 16×16×16 k-mesh for the density of states): 32 s on 16 vCPUs (Intel Xeon)."]}}